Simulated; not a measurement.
{"formula": "Zn3In2Se6", "space_group": "R3", "property": "point defect", "of": {"defect": "Se vacancy", "site": ["Se", "3a", 0, 0, 0.2957]}, "method": {"name": "DD-RSH-CAM supercell at one k-point, with the atoms held where r²SCAN+rVV10 left them after a search in PBEsol, and corrected for its size", "program": "VASP 6.6.1, with our DFT code for the band gap and the permittivities, and pydefect 0.10.1 for the correction", "known_error": "Seven anion vacancies' levels were 0.2 eV from measured ones on average."}, "notes": ["VASP then ran DD-RSH-CAM on four of the defect's structures and on the perfect cell, with the atoms held. Those are the states that were stable in r²SCAN or might become so, and the hybrid hasn't tested any other charge. The valence-band top is the perfect cell's highest level, moved by r²SCAN's step from its k-point to the true top, and the gap of 2.3 eV is DD-RSH-CAM's by our DFT code. DD-RSH-CAM's share of exact exchange falls from 100% at short range to 15% at long range, which is the inverse of the crystal's electronic permittivity, and is half way between at 0.4 Å.", "Only the nearest neighbours are listed, so longer bonds may be left out.", "The remaining notes are on the crystal's structure and ground state.", "The gap in r²SCAN+rVV10 is typically 20 to 30% too narrow, by our tests."], "caution": "Some of these results are doubtful; see the notes after them.", "structure": {"cell": {"a": 6.956, "c": 19.848}, "sites": [["Zn", "9b", 0.0016, 0.3139, 0], ["In", "3a", 0, 0, 0.1632], ["In", "3a", 0, 0, 0.4964], ["Se", "3a", 0, 0, 0.2957], ["Se", "3a", 0, 0, 0.6279], ["Se", "3a", 0, 0, 0.9503], ["Se", "9b", 0.0363, 0.3699, 0.456]], "relaxed_in": "r²SCAN+rVV10", "starting_structure": "a calculated one, made by putting other elements into a structure from the Materials Project or the Crystallography Open Database and relaxing it with the learned potential PET-OMat"}, "values": {"host_band_gap_eV": 2.31, "stable_charges": [2, 0], "further_charges_may_be_stable": true, "transition_levels": [{"charges": "+2/0", "above_valence_band_eV": 1.46, "below_conduction_band_eV": 0.85}]}, "ground_state": {"method": "r²SCAN+rVV10", "program": "our DFT code", "energy_above_hull_meV_per_atom": 19, "magnetic_order": "none"}, "notes_on_the_results": {"notes": ["Charges from +2 to 0 were calculated, in a supercell of 55 atoms whose images lie 10.4 Å apart. There, at one mean-value k-point, away from Γ, VASP relaxed nine defect structures with PBEsol, and then, with r²SCAN+rVV10, the best at each charge that the defect held. A relaxation stops, often at its first step in the second functional, once it is predicted to gain under 4 meV more in the first or 8 meV in the second, and that gain is counted. One that runs out of steps may have up to 50 meV left. The size correction (after Kumagai and Oba) uses a static permittivity of 9.7 to 11.1 by axis. Of three sites it is on the one that is lowest at a charge of +2, by 0.08 and 0.55 eV in PBEsol. Its other charges were started only there, and on another site its levels may differ. Of the four sites that Se has, only three were calculated.", "As the Fermi level rises through the gap, the defect's charge seems to go from +2 to 0. (+2/0) lies 1.46 eV above the valence-band top and 0.85 eV below the conduction-band bottom. It takes more than one electron at once (negative U), and there the charge +1 lies 0.41 eV higher. No negative state was found to be stable in the gap.", "Counting from the valence-band top, the study from r²SCAN+rVV10's energies, in HSE06's gap of 1.9 eV, has (+2/0) at 1.02 eV. That puts (+2/0) 0.86 eV below HSE06's conduction-band bottom.", "At a charge of +2, one In atom nearby moves 1.1 Å away from the site, and then has 4 Se at 2.56 to 2.78 Å. At a charge of 0, its 3 nearest Zn (at first 2.50 Å away) move by up to 0.5 Å outwards and 0.3 Å inwards, and its nearest In (at first 2.63 Å away) moves about 0.75 Å inwards.", "No run was made at a negative charge, since the search stops where PBEsol shows no level of the defect's own for more electrons, so such a state isn't ruled out.", "The study in r²SCAN has these doubts, which the hybrid hasn't tested. A separate search, for the crystal's doping limits, found this defect lower, with a formation energy at the valence-band top of 3.21 eV at a charge of −1 and 5.14 eV at −2, though perhaps on another site. So a stable charge or a level may be missing or wrong here."]}, "run_times": {"this_property": ["Our DFT code, r²SCAN DFPT permittivity and Born charges with their ground state (11 atoms, 98 k-points, further k-points of its own for the field's response): 61 s on 16 vCPUs (AMD EPYC).", "Our DFT code, RPA@r²SCAN dielectric matrix at one q-point with its ground state (11 atoms, 4 k-points, 1,157 empty bands, 150 eV screening cutoff): 19 s on 16 vCPUs (Intel Xeon).", "Our DFT code, DD-RSH-CAM single point (11 atoms, 4×4×4 k-mesh): 3.2 min on 16 vCPUs (Intel Xeon).", "Our DFT code, r²SCAN single point, 2 runs (11 atoms): 11 s (50 k-points) and 24 s (162 k-points) on 4 vCPUs (AMD EPYC).", "Our DFT code, r²SCAN single point with band energies, 4 runs (11 atoms): from 11 s (50 k-points, bands at 3 k-points) to 28 s (81 k-points, bands at 4 k-points) on 4 vCPUs, summing to 77 s.", "Our DFT code, HSE06 single point (11 atoms, 4×4×4 k-mesh): 53 s on 16 vCPUs (AMD EPYC).", "Our DFT code, r²SCAN DFPT Γ-point phonons, permittivity and Born charges with their ground state (11 atoms, 98 k-points, further k-points of its own for the field's response): 72 s on 16 vCPUs (AMD EPYC).", "pydefect, finite-size charge corrections, 15 runs: 2 to 4 s each on 4 vCPUs, summing to 40 s.", "Its runs, timed or not, include those on the perfect crystal, and the semilocal search for the defect's structures."]}}